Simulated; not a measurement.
{"formula": "RbTlTe2Se4", "space_group": "I-42m", "property": "band gap", "method": {"name": "HSE06, without phonons or spin–orbit coupling, but for the values that name the coupling", "program": "dft", "known_error": "In our tests HSE06 closed several narrow gaps, of up to 0.3 eV, and an optical one of 0.75 eV. A zero can also be false where the real crystal has a lower symmetry."}, "notes": ["The calculation keeps the crystal's symmetry, so it could miss a gap that needs orbitals or charges to order, or atoms to pair."], "values": {"band_gap_eV": 0.0, "band_gap_with_spin_orbit_eV": 0.0}, "structure": {"cell": {"a": 7.622, "c": 8.525}, "sites": [["Rb", "2a", 0, 0, 0], ["Tl", "2b", 0, 0, 0.5], ["Te", "4d", 0, 0.5, 0.25], ["Se", "8i", 0.2103, 0.2103, 0.3237]], "relaxed_in": "r²SCAN+rVV10", "starting_structure": "a calculated one from the Alexandria database"}, "ground_state": {"method": "r²SCAN+rVV10", "program": "dft", "energy_above_hull_meV_per_atom": 70, "band_gap_eV": 0.0, "band_gap_with_spin_orbit_eV": 0.0, "magnetic_order": "none"}, "notes_on_the_results": {"notes": ["The valence and conduction bands overlap, by at least 0.62 eV.", "When HSE06 is made self-consistent with spin–orbit coupling, any gap is still under 0.05 eV."]}, "run_times": {"this_property": ["HSE06 single point with band energies (8 atoms, 4×4×4 k-mesh, bands at 7 k-points): 42 s on 16 vCPUs (Intel Xeon).", "HSE06+SOC single point with band energies (8 atoms, 4×4×4 k-mesh, bands at 2 k-points): 3.8 min on 32 vCPUs (Intel Xeon).", "Together these used 2.2 vCPU-hours."]}}